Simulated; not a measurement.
{"formula": "Cd2TeSe", "space_group": "R3m", "property": "surface energy and band edges", "of": {"face": "(0 1 -1 5)", "terminations": ["Cd, with Se at 0.45 Å beneath it as cut", "Te, with Cd at 0.27 Å beneath it as cut"]}, "method": {"name": "r²SCAN+rVV10 on a slab", "program": "dft"}, "notes": ["The cut breaks 4.6 Cd–Se (2.64 to 2.69 Å) and 2.3 Cd–Te (2.78 Å) bonds per nm², for the two new faces together.", "The slab's two sides differ, so its energy and stress are their means, and any pair of numbers is in the order of the terminations.", "The slab is bare and stoichiometric. A learned potential (PET-OMat) chose its cut.", "The values leave out spin–orbit coupling.", "The remaining notes are on the crystal's structure and ground state.", "Without spin–orbit coupling, a narrow gap in r²SCAN+rVV10 of a compound of Sb, Te, Hg or Tl can be too wide as well as too narrow.", "With spin–orbit coupling a gap in r²SCAN+rVV10 is usually too narrow, so it needn't be nearer the real one than the gap without."], "caution": "Some of these results are doubtful; see the notes after them.", "structure": {"cell": {"a": 4.462, "c": 21.862}, "sites": [["Cd", "3a", 0, 0, 0], ["Cd", "3a", 0, 0, 0.4894], ["Te", "3a", 0, 0, 0.6184], ["Se", "3a", 0, 0, 0.1207]], "relaxed_in": "r²SCAN+rVV10", "starting_structure": "a calculated one from the Alexandria database", "slab": {"atoms": 28, "thickness_A": 20.3, "surface_cell": {"a": 4.46, "b": 9.98, "gamma": 77.1}}}, "values": {"mean_surface_energy_J_per_m2": null, "ionisation_energy_eV": null, "electron_affinity_eV": null}, "ground_state": {"method": "r²SCAN+rVV10", "program": "dft", "energy_above_hull_meV_per_atom": 19, "magnetic_order": "none"}, "notes_on_the_results": {"notes": ["As cut, the slab seems to have an electric field inside, from a polar cut or from charge that passes between its sides, and it wasn't relaxed. Another termination of this face needn't have one. Such a field tilts a slab's levels, and makes its energy depend on its thickness. So its figures are unreliable, and none is given as a value."], "on_the_method": {"known_error": "None applies, since it gives no value."}}, "run_times": {"this_property": ["The learned potential PET-OMat, first guess at the structure, which DFT may not use (4 atoms): 10 s on 4 vCPUs (Intel Xeon).", "The learned potential PET-OMat, screening and relaxations of candidate slabs, 4 runs (at most 128 atoms): from 48 s (1 face) to 5.7 min (12 faces) on 16 vCPUs, summing to 8.9 min.", "r²SCAN+rVV10 relaxation in a fixed cell, 4 runs (cell with vacuum): from 47 s (28 atoms, 9 k-points, 4 steps) to 75 s (40 atoms, 9 k-points, 5 steps) on 16 vCPUs (AMD EPYC), summing to 3.9 min.", "r²SCAN+rVV10 single point, 15 runs (cell with vacuum): from 21 s (28 atoms, 9 k-points) to 4.0 min (40 atoms, 52 k-points) on 16 vCPUs (AMD EPYC), summing to 21 min.", "r²SCAN+rVV10 single point, 6 runs (4 atoms): from 15 s (256 k-points) to 2.2 min (1,794 k-points) on 4 vCPUs (AMD EPYC), summing to 5.2 min.", "r²SCAN+rVV10 single point with band energies, 2 runs (40 atoms, cell with vacuum): 98 s (16 k-points, bands at 20 k-points) and 1.9 min (21 k-points, bands at 21 k-points) on 16 vCPUs (AMD EPYC).", "r²SCAN+rVV10 single point with band energies, 2 runs (4 atoms, bands at 1 k-point): 6 s (108 k-points) and 7 s (196 k-points) on 4 vCPUs (AMD EPYC).", "HSE06 single point (4 atoms, 108 k-points): 11 s on 16 vCPUs (AMD EPYC).", "HSE06 single point, 2 runs (28 atoms, cell with vacuum): 19 min (9 k-points) and 19 min (8 k-points) on 16 vCPUs (AMD EPYC).", "Together these used 20 vCPU-hours.", "These runs were for 6 cuts of its faces together."]}}